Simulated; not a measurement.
{"formula": "C7H7Br2N", "space_group": "P2_1/c", "property": "orbital make-up of the electronic states", "method": {"name": "r²SCAN+rVV10, with Löwdin's projections of the states", "program": "our DFT code", "known_error": "In our tests on 61 crystals, our DFT code and VASP agreed within 0.05 eV on a centre and 1 point on a share nine times in ten, but another choice of orbitals often changes a share by 10 to 60% of itself, and typically moves a centre by 0.1 eV, or by 0.3 for an early metal's d and 0.7 for a metal's p."}, "notes": ["Our DFT code projects the states on free atoms' orbitals, made orthogonal by Löwdin's method, and our own script averages over energy, so counts and shares are approximate.", "A shell's centre is the mean energy of the middle 80% of its filled states, over all its element's atoms, and its marks are the means around their 10% and 90% points. Its count includes its share of the bonds, so a formally empty shell has one too.", "What a shell has below the lowest energy that is counted, as in the 2s bands of N, O and F, is left out, so its count can be short.", "Energies are from the valence-band top, and states are counted down to −12 eV. A shell may have gaps between its marks, so its centre is a mean and needn't be a level. Weight in a distant band can pull a mark far out, and the centre too.", "The shares of the highest filled and the lowest empty state are means over any states that are degenerate with them. Those within 0.3 eV can differ, since a flatter band nearby can outweigh that state.", "The rest of the states lies in shells that aren't named, such as most elements' outer s, or in no orbital, as between the atoms.", "These states are calculated without spin–orbit coupling, which would split Br 4p.", "The remaining notes are on the crystal's structure and ground state.", "In a crystal of molecules, the gap in r²SCAN+rVV10 was typically 35 to 45% narrower than by G₀W₀ in our tests."], "structure": {"cell": {"a": 9.229, "b": 12.612, "c": 7.254, "beta": 110.53}, "sites": [["C", "4e", 0.0482, 0.1468, 0.3421], ["C", "4e", 0.0606, 0.6823, 0.6436], ["C", "4e", 0.074, 0.7076, 0.1476], ["C", "4e", 0.1789, 0.1982, 0.3352], ["C", "4e", 0.1823, 0.1912, 0.8386], ["C", "4e", 0.1878, 0.615, 0.6276], ["C", "4e", 0.3208, 0.1333, 0.8322], ["H", "4e", 0.0412, 0.0608, 0.3385], ["H", "4e", 0.1469, 0.5391, 0.5565], ["H", "4e", 0.1778, 0.6709, 0.1394], ["H", "4e", 0.2595, 0.6559, 0.5593], ["H", "4e", 0.2773, 0.1539, 0.3276], ["H", "4e", 0.2978, 0.0498, 0.7971], ["H", "4e", 0.3756, 0.1709, 0.7388], ["N", "4e", 0.0652, 0.1321, 0.8494], ["Br", "4e", 0.3348, 0.5775, 0.8937], ["Br", "4e", 0.484, 0.1351, 0.0983]], "relaxed_in": "r²SCAN+rVV10", "starting_structure": "a measured one from the Crystallography Open Database"}, "values": {"filled_shells": {"C 2p": {"electrons_per_atom": 2.8, "centre_eV": -4.55, "lower_mark_eV": -8.6, "upper_mark_eV": -0.8}, "H 1s": {"electrons_per_atom": 0.7, "centre_eV": -5.42, "lower_mark_eV": -10.0, "upper_mark_eV": -2.5}, "N 2p": {"electrons_per_atom": 3.6, "centre_eV": -3.01, "lower_mark_eV": -8.9, "upper_mark_eV": -0.4}, "Br 4p": {"electrons_per_atom": 5.1, "centre_eV": -1.46, "lower_mark_eV": -4.4, "upper_mark_eV": -0.3}}, "shares_within_0.3_eV_of_the_valence_band_top_percent": {"Br 4p": 43, "C 2p": 39, "N 2p": 12, "H 1s": 2, "the rest": 4}, "shares_within_0.3_eV_of_the_conduction_band_bottom_percent": {"C 2p": 59, "Br 4p": 20, "N 2p": 9, "the rest": 11}, "shares_of_the_highest_filled_state_percent": {"Br 4p": 54, "C 2p": 38, "N 2p": 5, "H 1s": 1, "the rest": 2}, "shares_of_the_lowest_empty_state_percent": {"C 2p": 58, "Br 4p": 22, "N 2p": 6, "the rest": 13}}, "ground_state": {"method": "r²SCAN+rVV10", "program": "our DFT code", "energy_above_hull_meV_per_atom": 240, "magnetic_order": "none"}, "notes_on_the_results": {"notes": ["The remaining notes are on the crystal's structure and ground state.", "Its volume ends 7% smaller than in the measured structure from which it began. The calculation leaves out thermal and zero-point expansion."]}, "run_times": {"this_property": ["Our DFT code, r²SCAN+rVV10 single point with density of states (68 atoms, 36 k-points, 280-point k-mesh for the density of states): 3.4 min on 16 vCPUs (Intel Xeon)."]}}